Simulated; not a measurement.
{"series": "Permittivity and gap: Ruddlesden–Popper Sr₄Ti₃O₁₀ with 2 M for Sr in 2 formula units, in the lowest arrangement found, stress-free", "what_changes": "M", "about": "These values are gathered from the members' own records, and the series may have further members that aren't given here. A pair of members is compared in the methods that have both. The methods disagree on it if two put it in opposite orders, each by more than any stated margin, and it's otherwise too close to tell if one is within that margin. Signs are counted likewise. A percentage is null where the mean size is within the margin. Agreement between methods doesn't show that they're right.", "quantities": [{"quantity": "1000 over the mean static permittivity", "methods_and_checks": ["DFT in VASP at 0 K, in small ordered cells, from structures that the learned potential PET-MAD proposed. Each functional has its own relaxations. A ferroelectric cell's permittivity is that of one frozen domain. So a dopant or strain that makes it more polar can lower it here, and yet raise it at room temperature, by bringing the Curie point nearer. No such permittivity has a check against measurements. Of the checks against measurements that bear on such cells, r²SCAN+rVV10 passed 2 and missed 3, as the members' records say. It missed the check of changes with doping and alloying. A doped cell is one arrangement in one shape of cell, either of which can decide the sign of a change."], "agreement": {"margin": 0.3, "all methods": {"on_each_pair's_order": {"agree": 3, "disagree": 0}}}}, {"quantity": "the permittivity between fields of ±1 MV/cm along the most polarisable axis", "methods_and_checks": ["DFT in VASP at 0 K, in small ordered cells, from structures that the learned potential PET-MAD proposed. Each functional has its own relaxations. Of the checks against measurements that bear on such cells, r²SCAN+rVV10 passed none and missed 1, as the members' records say. A doped cell is one arrangement in one shape of cell, either of which can decide the sign of a change."], "agreement": {"margin": 4.4, "all methods": {"on_each_pair's_order": {"agree": 3, "disagree": 0}}}}, {"quantity": "the gap, in eV", "methods_and_checks": ["DFT in VASP at 0 K, in small ordered cells, from structures that the learned potential PET-MAD proposed. Each functional has its own relaxations, but for the hybrids and any G₀W₀, which are on the r²SCAN+rVV10 structures. Of the checks against measurements that bear on such cells, HSE06 passed 1 and missed none, as the members' records say. A doped cell is one arrangement in one shape of cell, either of which can decide the sign of a change."], "agreement": {"margin": 0.02, "all methods": {"on_each_pair's_order": {"agree": 3, "disagree": 0}}}}]}